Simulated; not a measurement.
{"formula": "Ni6SiB2", "space_group": "Immm", "property": "plasma frequency and Fermi velocity", "method": {"name": "r²SCAN", "program": "The DFT code and BoltzTraP2 26.3.1", "known_error": "In our tests on 28 metals, its plasma frequencies missed the measured ones by 13% in the median and were mostly too high, most of all in the magnets Fe and FeSn, at 1.7 and 2.6 times the measured."}, "notes": ["BoltzTraP2 interpolated the bands from 4331 irreducible k-points. The sums over the Fermi surface are at 300 K, without spin–orbit coupling. The plasma frequency is Drude's, unscreened. All electrons are taken to have one mean free path λ, which isn't calculated. Correlations that make electrons heavier are left out."], "values": {"plasma_frequency_eV": 2.98, "rms_fermi_velocity_1e5_m_per_s": 2.37, "resistivity_times_mean_free_path_1e-16_ohm_m2": 14.8, "lowest_plasma_frequency_eV": 2.77, "highest_plasma_frequency_eV": 3.18, "resistivity_times_mean_free_path_along_best_axis_1e-16_ohm_m2": 13.4, "resistivity_times_mean_free_path_along_worst_axis_1e-16_ohm_m2": 15.8}, "structure": {"cell": {"a": 6.625, "b": 6.731, "c": 7.551}, "sites": [["Ni", "8l", 0, 0.1956, 0.2418], ["Ni", "8m", 0.3112, 0, 0.3289], ["Ni", "8n", 0.2941, 0.1888, 0], ["Si", "2a", 0, 0, 0], ["Si", "2c", 0.5, 0.5, 0], ["B", "4g", 0, 0.3434, 0], ["B", "4j", 0.5, 0, 0.1209]], "relaxed_in": "r²SCAN", "starting_structure": "a calculated one from the Alexandria database"}, "ground_state": {"method": "r²SCAN", "program": "dft", "energy_above_hull_meV_per_atom": 25, "magnetic_order": "none"}, "notes_on_the_results": {"notes": ["The plasma frequency is 3.18 eV along b, 2.97 along a and 2.77 along c, with a root mean square of 2.98. On their own k-mesh, these sums have 0.56 states per eV and atom at the Fermi level.", "The resistivity times λ is 13.4 × 10⁻¹⁶ Ω m² along b, 15.4 along a and 15.8 along c, with a harmonic mean of 14.8."]}, "run_times": {"this_property": ["r²SCAN single point with band energies, 17 runs (18 atoms, 288 k-points): from 12 s (bands at 77 k-points) to 49 s (bands at 618 k-points) on 16 vCPUs, summing to 9.8 min.", "BoltzTraP2, band interpolation and Boltzmann transport, 4 runs (18 atoms, 8 bands): from 4 s (77 irreducible k-points) to 14 s (1,530 irreducible k-points) on 4 vCPUs (AMD EPYC), summing to 28 s.", "BoltzTraP2, band interpolation and Boltzmann transport (18 atoms, 8 bands, 4,331 irreducible k-points): 74 s on 32 vCPUs (AMD EPYC).", "Together these used 3.3 vCPU-hours."]}}